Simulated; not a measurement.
{"formula": "Ba3Pd2O7", "space_group": "I4/mmm", "property": "electric field gradients and quadrupole couplings", "method": {"name": "r²SCAN", "program": "dft", "known_error": "In our tests on 74 crystals, 83 quadrupole couplings of various elements lay typically 10% from the measured ones, and within 25% four times in five, though small ones can be far off."}, "notes": ["The gradients are for atoms at rest. Vzz is the tensor's principal value of largest size. A coupling is the size of eQVzz/h, for the isotope's tabulated quadrupole moment Q (Stone, IAEA, INDC(NDS)-0833, 2021). A site's number counts its element's sites in the structure's order."], "caution": "Some of these results are doubtful; see the notes after them.", "structure": {"cell": {"a": 4.074, "c": 21.165}, "sites": [["Ba", "2a", 0, 0, 0], ["Ba", "4e", 0, 0, 0.1822], ["Pd", "4e", 0, 0, 0.4032], ["O", "2b", 0, 0, 0.5], ["O", "4e", 0, 0, 0.309], ["O", "8g", 0, 0.5, 0.0957]], "relaxed_in": "r²SCAN", "starting_structure": "a calculated one from the Alexandria database"}, "values": {"sites": {"Ba1": {"Vzz_1e21_V_per_m2": 1.2, "asymmetry": 0.0, "isotope": "137Ba", "quadrupole_coupling_size_MHz": 6.86, "highest_NQR_line_MHz": 3.43}, "Ba2": {"Vzz_1e21_V_per_m2": -0.59, "asymmetry": 0.0, "isotope": "137Ba", "quadrupole_coupling_size_MHz": 3.35, "highest_NQR_line_MHz": 1.67}, "Pd": {"Vzz_1e21_V_per_m2": null}, "O1": {"Vzz_1e21_V_per_m2": 16.5, "asymmetry": 0.0, "Vzz_axis": "along c (towards a neighbouring Pd)", "isotope": "17O", "quadrupole_coupling_size_MHz": 10.2, "highest_NQR_line_MHz": 3.07}, "O2": {"Vzz_1e21_V_per_m2": 14.9, "asymmetry": 0.0, "Vzz_axis": "along c (towards a neighbouring Pd)", "isotope": "17O", "quadrupole_coupling_size_MHz": 9.22, "highest_NQR_line_MHz": 2.76}, "O3": {"Vzz_1e21_V_per_m2": 20.2, "asymmetry": 0.03, "Vzz_axis": "at right angles to c (towards a neighbouring Pd)", "isotope": "17O", "quadrupole_coupling_size_MHz": 12.5, "highest_NQR_line_MHz": 3.76}}}, "ground_state": {"method": "r²SCAN", "program": "dft", "energy_above_hull_meV_per_atom": 90, "magnetic_order": "none"}, "notes_on_the_results": {"notes": ["In 10²¹ V/m², Vzz comes out as −1.05 (asymmetry 0.00) at Pd. That isn't given as a value, since it's what is left of large parts that cancel, on which our codes have disagreed.", "By Löwdin's projections, O1's p orbital along the axis of Vzz holds 1.40 electrons, and the two across it 1.75 each on average; O2's p orbital along the axis of Vzz holds 1.38 electrons, and the two across it 1.75 each on average; O3's p orbital along the axis of Vzz holds 1.32 electrons, and the two across it 1.78 each on average. These counts move charge from anions to cations, so they compare only between sites with like neighbours, and to about 0.03 electron. In our tests such counts followed large changes of a gradient, but not always those of about 10%.", "At Ba1 and Ba2, a coarser mesh of k-points may change the gradient by up to a quarter, or by 0.04 × 10²¹ V/m² where it is small."]}, "run_times": {"this_property": ["r²SCAN single point with electric field gradients (12 atoms, 1,024 k-points): 6 s on 16 vCPUs (AMD EPYC).", "r²SCAN single point with electric field gradients (12 atoms, 576 k-points): 10 s on 4 vCPUs (AMD EPYC).", "r²SCAN single point (12 atoms, 576 k-points): 19 s on 4 vCPUs (AMD EPYC).", "Together these used 3.5 vCPU-minutes."]}}